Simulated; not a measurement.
{"formula": "Ti5AlGe3", "space_group": "P6_3/mcm", "property": "magnetic moments under pressure", "method": {"name": "r²SCAN, from cells of slightly less and more volume with the shape and atoms relaxed, at 0 K", "program": "dft", "known_error": "In our tests of r²SCAN on three strongly magnetic metals, the net moment's fall with pressure was within 12% of the measured one in two of them, but three times too small in YFe₂, and in 29 crystals whose d ln m/d ln V was 1 or more, another meta-GGA found no magnetic order in half, and typically differed by a factor of two in the rest."}, "caution": "The crystal's structure or ground state is in some doubt; see the notes after the results.", "values": {"log_moment_slope_with_log_volume": 3.39, "hydrostatic_bulk_modulus_GPa": 135}, "structure": {"cell": {"a": 7.796, "c": 5.355}, "sites": [["Ti", "4d", "1/3", "2/3", 0], ["Ti", "6g", 0.2819, 0, 0.25], ["Ge", "6g", 0.6185, 0, 0.25], ["Al", "2b", 0, 0, 0]], "relaxed_in": "r²SCAN", "starting_structure": "a guess, made by putting other elements into a known structure and scaling its cell"}, "ground_state": {"method": "r²SCAN", "program": "dft", "energy_above_hull_meV_per_atom": 85, "magnetic_order": "antiferromagnetic"}, "notes_on_the_results": {"notes": ["With 2% less and more volume (steps of 0.02 in ln V), and the shape and atoms relaxed, in the same magnetic order, the pressure changes by +2.80 and −2.58 GPa, which is a bulk modulus of 135 GPa. Each 1% of volume changes a by 0.32% and c by 0.36%.", "The integral of the spin density's size, which is 0.09 μB per atom, changes by −6.60% when squeezed and by +6.96% when stretched, so d ln m/d ln V is 3.39.", "The remaining notes are on the crystal's structure and ground state.", "Only some starts reach its moments, and DFT often gives such a metal moments that the real one lacks, so this one's may not be real."]}, "run_times": {"this_property": ["r²SCAN relaxation in a fixed cell, 5 runs (36 atoms, 245 k-points, spin-polarised): from 2.1 min (3 steps) to 4.5 min (4 steps) on 16 vCPUs (Intel Xeon), summing to 17 min."]}}